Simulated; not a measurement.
{"formula": "LaScSb2", "space_group": "R-3m", "property": "orbital make-up of the electronic states", "method": {"name": "r²SCAN+rVV10, with Löwdin's projections of the states", "program": "our DFT code", "known_error": "In our tests on 61 crystals, our DFT code and VASP agreed within 0.05 eV on a centre and 1 point on a share nine times in ten, but another choice of orbitals often changes a share by 10 to 60% of itself, and typically moves a centre by 0.1 eV, or by 0.3 for an early metal's d and 0.7 for a metal's p."}, "notes": ["Our DFT code projects the states on free atoms' orbitals, made orthogonal by Löwdin's method, and our own script averages over energy, so counts and shares are approximate.", "A shell's centre is the mean energy of the middle 80% of its filled states, over all its element's atoms, and its marks are the means around their 10% and 90% points. Its count includes its share of the bonds, so a formally empty shell has one too.", "Energies are from the Fermi level, and states are counted down to −12 eV, or −17 for La 5d, Sc 3d, Sb 5s and Sb 5p. A shell may have gaps between its marks, so its centre is a mean and needn't be a level. Weight in a distant band can pull a mark far out, and the centre too.", "Densities of states are of both spins, and are converged to about 5%, except beside narrow peaks and in dips. Those at the Fermi level are averaged over about 0.1 eV, so beside a steep edge they take in its tail.", "The rest of the states lies in shells that aren't named, such as most elements' outer s, or in no orbital, as between the atoms. Most metals' empty p shells aren't projected on, so their neighbours' counts and shares take in part of that weight.", "The d shells of La and Sc are wide enough to take in part of the neighbours' states, so their weight in the filled states and at the Fermi level can be too high.", "The f shell of La is empty in the free atom, so its count is mixed in from other states, and its weight in the filled states and at the Fermi level depends much on the projection.", "These states are calculated without spin–orbit coupling, which would split Sb 5p."], "values": {"filled_shells": {"La 5d": {"electrons_per_atom": 2.0, "centre_eV": null, "lower_mark_eV": null, "upper_mark_eV": -0.9}, "La 4f": {"electrons_per_atom": 0.2, "centre_eV": -1.38, "lower_mark_eV": -4.2, "upper_mark_eV": -0.4}, "Sc 3d": {"electrons_per_atom": 1.7, "centre_eV": -1.8, "lower_mark_eV": null, "upper_mark_eV": -0.9}, "Sb 5s": {"electrons_per_atom": 1.6, "centre_eV": -8.85, "lower_mark_eV": -9.5, "upper_mark_eV": -8.0}, "Sb 5p": {"electrons_per_atom": 3.9, "centre_eV": -2.05, "lower_mark_eV": -3.4, "upper_mark_eV": -0.9}}, "states_at_the_fermi_level_per_eV_per_atom": 0.13, "mean_states_per_eV_per_atom_in_ranges_from_the_fermi_level": {"−1.5 to 0 eV": 0.67, "−0.3 to 0 eV": 0.12, "0 to 0.3 eV": 0.14, "0 to 1.5 eV": 0.41}, "shares_at_the_fermi_level_percent": {"Sb 5p": 35, "La 5d": 31, "Sc 3d": 24, "La 4f": 6, "the rest": 3}, "states_at_the_fermi_level_per_eV_per_atom_of_its_element": {"La 5d": 0.16, "La 4f": 0.033, "Sc 3d": 0.13, "Sb 5s": 0.001, "Sb 5p": 0.093}}, "structure": {"cell": {"a": 4.396, "c": 21.336}, "sites": [["La", "3a", 0, 0, 0], ["Sc", "3b", 0, 0, 0.5], ["Sb", "6c", 0, 0, 0.2405]], "relaxed_in": "r²SCAN+rVV10", "starting_structure": "a calculated one from the Alexandria database"}, "ground_state": {"method": "r²SCAN+rVV10", "program": "our DFT code", "energy_above_hull_meV_per_atom": 30, "magnetic_order": "none"}, "notes_on_the_results": {"notes": ["Part of La 5d lies far down, among the s bands, which pull its lower mark down to −7.6 eV, and can pull its centre too, which comes out at −2.39 eV, so neither is given as a value.", "Part of Sc 3d lies far down, among the s bands, which pull its lower mark down to −5.6 eV, so that isn't given as a value.", "Within 1.5 eV of the Fermi level the density of states, per eV and atom and averaged over about 0.1 eV, is highest (1.50) at −1.40 eV. It stays above half of that from −2.33 to −0.88 eV, which reaches beyond those 1.5 eV. Within 1.5 eV of the Fermi level it is lowest (0.12) at −0.15 eV."]}, "run_times": {"this_property": ["Our DFT code, r²SCAN+rVV10 single point with density of states (4 atoms, 10×10×10 k-mesh, 18×18×18 k-mesh for the density of states): 18 s on 16 vCPUs (AMD EPYC)."]}}